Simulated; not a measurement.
{"formula": "Pr2Be2GeO7", "space_group": "P-42_1m", "property": "electric field gradients and quadrupole couplings", "method": {"name": "r²SCAN", "program": "our DFT code", "known_error": "In our tests on 74 crystals, 83 quadrupole couplings of various elements lay typically 10% from the measured ones, and within 25% four times in five, though small ones can be far off."}, "notes": ["The gradients are for atoms at rest. Vzz is the tensor's principal value of largest size. A coupling is the size of eQVzz/h, for the isotope's tabulated quadrupole moment Q (Stone, IAEA, INDC(NDS)-0833, 2021). A site's number counts its element's sites in the structure's order.", "Any hyperfine field from the 4f moments of Pr is left out.", "The remaining notes are on the crystal's structure and ground state.", "Pr is calculated as trivalent, with its 4f electrons held in the core, so their moment and levels are left out. Its PAW file is pslibrary's, regenerated with an added f projector that was set by agreement with VASP.", "Pr's filled 4f level can really lie above the anions' bands, and narrow the gap greatly.", "The gap in r²SCAN is usually too narrow, unless a real 4f level lies inside it."], "caution": "Some of these results are doubtful; see the notes after them.", "structure": {"cell": {"a": 7.627, "c": 4.925}, "sites": [["Pr", "4e", 0.1597, 0.6597, 0.4956], ["Be", "4e", 0.367, 0.867, 0.0392], ["Ge", "2a", 0, 0, 0], ["O", "2c", 0, 0.5, 0.8324], ["O", "4e", 0.3583, 0.8583, 0.7196], ["O", "8f", 0.0769, 0.1732, 0.7987]], "relaxed_in": "r²SCAN", "starting_structure": "a measured one from the Crystallography Open Database"}, "values": {"sites": {"Pr": {"Vzz_1e21_V_per_m2": null}, "Be": {"Vzz_1e21_V_per_m2": -0.49, "asymmetry": 0.59, "isotope": "9Be", "quadrupole_coupling_size_MHz": 0.622, "highest_NQR_line_MHz": 0.329}, "Ge": {"Vzz_1e21_V_per_m2": 2.18, "asymmetry": 0.0, "isotope": "73Ge", "quadrupole_coupling_size_MHz": 10.3, "highest_NQR_line_MHz": 1.72}, "O1": {"Vzz_1e21_V_per_m2": -0.94, "asymmetry": 0.16, "Vzz_axis": "at right angles to c", "isotope": "17O", "quadrupole_coupling_size_MHz": 0.58, "highest_NQR_line_MHz": 0.173}, "O2": {"Vzz_1e21_V_per_m2": -1.46, "asymmetry": 0.85, "Vzz_axis": "at 64° to its shortest bond (to Be)", "isotope": "17O", "quadrupole_coupling_size_MHz": 0.901, "highest_NQR_line_MHz": 0.244}, "O3": {"Vzz_1e21_V_per_m2": 7.99, "asymmetry": 0.27, "Vzz_axis": "towards a neighbouring Ge", "isotope": "17O", "quadrupole_coupling_size_MHz": 4.94, "highest_NQR_line_MHz": 1.46}}}, "ground_state": {"method": "r²SCAN", "program": "our DFT code", "energy_above_hull_meV_per_atom": 0, "magnetic_order_without_4f_moments": "none"}, "notes_on_the_results": {"notes": ["In 10²¹ V/m², Vzz comes out as −18.3 (asymmetry 0.09) at Pr. That isn't given as a value, since the 4f electrons are frozen as a round shell, which leaves out their own gradient.", "By Löwdin's projections, O1's p orbital along the axis of Vzz holds 1.69 electrons, and the two across it 1.67 each on average; O2's p orbital along the axis of Vzz holds 1.69 electrons, and the two across it 1.68 each on average; O3's p orbital along the axis of Vzz holds 1.54 electrons, and the two across it 1.75 each on average. These counts move charge from anions to cations, so they compare only between sites with like neighbours, and to about 0.03 electron. In our tests such counts followed large changes of a gradient, but not always those of about 10%.", "Where the asymmetry is near 1, Vzz's sign and axis say little."]}, "run_times": {"this_property": ["Our DFT code, r²SCAN single point with electric field gradients (24 atoms, 128 k-points): 20 s on 4 vCPUs (AMD EPYC).", "Our DFT code, r²SCAN single point (24 atoms, 128 k-points): 37 s on 4 vCPUs (AMD EPYC).", "Together these used 3.8 vCPU-minutes."]}}